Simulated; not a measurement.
{"formula": "MnInCl3", "space_group": "C2/m", "property": "effective masses", "method": {"name": "r²SCAN+U+rVV10 without spin–orbit coupling or phonons, as the bare bands' conductivity masses, averaged over each edge's carriers at 300 K", "program": "The DFT code and BoltzTraP2 26.3.1"}, "notes": ["The layers lie in the bc plane.", "A carrier's mass is the harmonic mean over directions.", "The distance to the next band is the least at one k-point, among the states within 0.1 eV of the edge.", "Spin–orbit coupling on its heavy atoms can change the masses markedly.", "The moments are held in their order, which a real crystal may have lost at 300 K. Another order, even of nearly the same energy, can halve or double a heavy mass.", "These masses can depend strongly on the U, and with the same U two codes differed by a quarter in one of our tests. Real carriers in such a crystal may hop as small polarons, which are left out.", "The remaining notes are on the crystal's structure and ground state.", "In our tests on five chlorides and bromides, the gap in r²SCAN with a U was up to 1.5 eV too narrow.", "r²SCAN+U+rVV10 can choose the wrong magnetic order, or give one to a crystal that really has none."], "caution": "Some of these results are doubtful; see the notes after them.", "values": {"electron_mass_mₑ": 0.99, "electron_masses_by_direction_mₑ": {"along b": 0.34, "at 3° from a": 14, "at 3° from the normal to the ab plane": 39}, "electron_mass_within_layers_mₑ": 0.68, "electron_density_of_states_mass_mₑ": 3.6, "effective_density_of_conduction_states_at_300_K_per_cm3": 1.7e+20, "distance_to_the_next_conduction_band_of_its_spin_eV": 0.0, "hole_mass_mₑ": 4.5, "hole_masses_by_direction_mₑ": {"along b": 1.9, "at 7° from a": 9.4, "at 7° from the normal to the ab plane": 25}, "hole_mass_within_layers_mₑ": 3.5, "hole_density_of_states_mass_mₑ": 5.8, "effective_density_of_valence_states_at_300_K_per_cm3": 3.5e+20, "distance_to_the_next_valence_band_of_its_spin_eV": 0.0}, "structure": {"cell": {"a": 17.171, "b": 3.727, "c": 8.817, "beta": 99.08}, "sites": [["Mn", "4i", 0.1983, 0, 0.3293], ["In", "4i", 0.3984, 0, 0.0876], ["Cl", "4i", 0.0694, 0, 0.1607], ["Cl", "4i", 0.2551, 0, 0.8323], ["Cl", "4i", 0.3369, 0, 0.4952]], "relaxed_in": "r²SCAN+U+rVV10 (U = 1.7 eV on Mn)", "starting_structure": "a calculated one from the Alexandria database"}, "ground_state": {"method": "r²SCAN+U+rVV10", "program": "dft", "energy_above_hull_meV_per_atom": 31, "magnetic_order": "antiferromagnetic"}, "notes_on_the_results": {"notes": ["The magnetic cell is twice as large as the crystal's primitive cell. That folds the bands, so the next band can be the same one, brought from another wavevector.", "The remaining notes are on the crystal's structure and ground state.", "The crystal lies 31 meV per atom above another structure of this formula, one built by analogy with a form of TlMnCl₃, in space group Pnma."], "on_the_method": {"known_error": "We have no test on magnets or on bands as narrow as its holes', whose masses depend strongly on the functional and the U, and whose real carriers often hop as small polarons."}}, "run_times": {"this_property": ["r²SCAN+U+rVV10 single point with band energies, 6 runs (20 atoms, 80 k-points, spin-polarised): from 14 s (bands at 2 k-points) to 2.3 min (bands at 320 k-points) on 16 vCPUs, summing to 9.0 min.", "BoltzTraP2, band interpolation and Boltzmann transport (20 atoms, 18 bands, 461 irreducible k-points): 5 s on 4 vCPUs (AMD EPYC).", "Together these used 2.4 vCPU-hours."]}}